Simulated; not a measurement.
{"molecule": "AgS", "what": "The cross section and rate for the ionisation of silver monosulfide by electrons, with its polarisability, in the gas", "formula": "AgS", "about": "Each species is calculated as one molecule in vacuum, in its lowest form found. Molecules are chosen to fill series, and some have never been made.", "series": ["The ions of MS, in the gas"], "method": {"structure": "The lowest form found of the neutral, a doublet, from starts that the learned potential OrbMol-v2 proposed. It was relaxed in ωB97X-D3(BJ), in PySCF.", "cross_section": "The binary-encounter-Bethe (BEB) model of Kim and Rudd (Phys. Rev. A 50, 3954), a formula with no fitted constant, on the binding and kinetic energies of Hartree–Fock orbitals from PySCF 2.15.1. Those are in def2-TZVP. The level with the largest share (96%) of the orbital that ωB97X-D3(BJ)'s ion lacks is moved to ωB97M-V's vertical ionisation energy, as is any that lies above that, and the others keep Hartree–Fock's energies, which are often too deep. The rates depend strongly on those levels, so they're rougher than the peak. It's the total over all the ions that a collision gives, but leaves out excitation followed by autoionisation. Orbitals of like energies are listed together. Atoms beyond Ne have that basis uncontracted, and SBKJC core potentials, after Huo and Kim (Chem. Phys. Lett. 319, 576). Ionisation from those cores is left out.", "on_G₀W₀'s_levels": "The same sum, on ωB97X-D3(BJ)'s orbitals in that basis, with their binding energies from PySCF's G₀W₀ (density-fitted, by analytic continuation), and with no level moved. Each estimates a band of the photoelectron spectrum, without spin–orbit coupling, though beyond about 20 eV a real band often breaks up into satellites. Levels that DFT puts deeper than 40 eV only keep DFT's energies, and are marked so. A level's make-up is Löwdin's, in the free atoms' orbitals. Each spin has levels of its own, which only roughly stand for the ion's multiplets.", "dipole_and_polarisability": "ωB97M-V without its VV10 term, in PySCF, with all electrons in x2c-TZVPPall and diffuse functions. The polarisability is the electronic part alone, from the dipole in small static fields."}, "checks_against_measurements": ["On 1 measured peak cross section of a transition metal's compound, BEB on Hartree–Fock's levels is off by 0.30 Å² (2.0%), but that is too few to judge. BEB on G₀W₀'s levels is off by 9.7%.", "The rates, and the cross sections away from the peak, aren't checked.", "On 23 measured first photoelectron bands of transition metals' compounds (mostly closed shells), G₀W₀ is off by a mean of 0.25 eV (2.6%) and at most 0.7 eV, which passes the limit of 5% that was set beforehand. Their deeper levels aren't checked.", "On 16 measured polarisabilities (of hydrides, halides, three metallocenes and OsO4), ωB97M-V is off by a mean of 0.31 Å³ (3.6%), which passes the limit of 6% that was set beforehand, as do its trends. It had no case like this one, so this counts as unchecked."], "vertical_ionisation_energy_eV": {"ωB97M-V": 8.39, "PBE0-D3(BJ)": 8.43, "r²SCAN-D4": 8.49, "B2GP-PLYP-D3(BJ)": 8.38, "CCSD(T)": 8.43}, "Hartree–Fock_orbitals_[binding_eV,kinetic_eV,electrons]": [[8.4, 20.3, 1, "moved to the ionisation energy"], [9.0, 22.0, 2], [9.5, 25.0, 1], [10.8, 24.5, 1], [15.1, 90.2, 9], [15.4, 87.6, 1], [21.3, 15.6, 1], [24.1, 13.5, 1], [75.5, 75.6, 6], [117.1, 50.6, 2]], "BEB_cross_section_Å²": {"10 eV": 0.483, "12 eV": 1.42, "15 eV": 2.68, "20 eV": 4.74, "30 eV": 7.27, "50 eV": 9.0, "70 eV": 9.2, "100 eV": 8.81, "200 eV": 7.0, "500 eV": 4.19, "1000 eV": 2.57}, "its_peak": {"eV": 66, "Å²": 9.21}, "BEB_rate_coefficient_for_Maxwellian_electrons_m³_per_s": {"kT = 2 eV": {"value": 6.4e-16, "with_the_methods'_highest_and_lowest_ionisation_energies": [6.3e-16, 6.5e-16]}, "kT = 3 eV": {"value": 3.9e-15, "with_the_methods'_highest_and_lowest_ionisation_energies": [3.8e-15, 3.9e-15]}, "kT = 5 eV": {"value": 1.9e-14, "with_the_methods'_highest_and_lowest_ionisation_energies": [1.9e-14, 1.9e-14]}, "kT = 10 eV": {"value": 8e-14, "with_the_methods'_highest_and_lowest_ionisation_energies": [7.9e-14, 8e-14]}}, "on_G₀W₀'s_levels": {"G₀W₀_levels_[binding_eV,kinetic_eV,electrons,make-up]": [[8.3, 22.5, 1, "95% S 3p"], [8.8, 23.5, 1, "94% S 3p"], [9.2, 25.7, 1, "68% S 3p"], [9.5, 28.3, 1, "69% S 3p"], [10.0, 27.2, 1, "91% S 3p"], [13.1, 90.5, 7, "98% Ag 4d"], [13.4, 80.6, 3, "86% Ag 4d"], [19.4, 14.3, 1, "89% S 3s"], [20.6, 13.6, 1, "91% S 3s"], [65.9, 76.2, 6, "100% Ag 4p", "DFT's"], [103.7, 51.5, 2, "100% Ag 4s", "DFT's"]], "BEB_cross_section_Å²": {"10 eV": 0.456, "12 eV": 1.42, "15 eV": 2.96, "20 eV": 5.23, "30 eV": 8.05, "50 eV": 9.94, "70 eV": 10.2, "100 eV": 9.75, "200 eV": 7.76, "500 eV": 4.64, "1000 eV": 2.84}, "its_peak": {"eV": 67, "Å²": 10.2}, "BEB_rate_coefficient_for_Maxwellian_electrons_m³_per_s": {"kT = 2 eV": 6.6e-16, "kT = 3 eV": 4.1e-15, "kT = 5 eV": 2.1e-14, "kT = 10 eV": 8.8e-14}, "agreement": "Its first level, at 8.34 eV, is within 1% of ωB97M-V's vertical ionisation energy without its spin–orbit shift. Its peak is 10% above that on Hartree–Fock's levels, and its rate at kT = 3 eV is 6% above theirs."}, "in_ωB97M-V": {"dipole_moment_D": 5.04, "mean_polarisability_Å³": 7.81}, "atoms_in_ωB97X-D3(BJ)_Å": "Ag 0.000 0.000 0.000; S 0.314 0.777 2.136", "run_times": ["ωB97X-D3(BJ) relaxations of a neutral species, with its vibrations, and its single points in four functionals and with spin–orbit coupling, and its ions at that structure, its Hartree–Fock orbitals and its dipole in small fields, in PySCF (2 atoms): 196 s on 4 vCPUs (AMD EPYC).", "ωB97X-D3(BJ) single points of a neutral and its cation, with the neutral's Hartree–Fock orbitals and G0W0 levels, in PySCF (2 atoms): 22 s on 4 vCPUs (AMD EPYC)."]}